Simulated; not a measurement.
{"title": "C₂H₄(g) → C₂H₄*, at two top atoms that face each other across a trough (bare C and bare C) on otherwise H-covered diamond(110)", "sort": "addition to dangling bonds", "process": "epitaxy on diamond from the vapour, or its doping, pretreatment or contamination", "equation": "C₂H₄(g) → C₂H₄*", "surface": "H-covered diamond(110): unreconstructed. Each dangling bond bears H, except at the reacting site. The site is two top atoms that face each other across a trough (C and C), which are bare. What it costs to uncover a site isn't counted. In the equation, * marks a group on the surface.", "molecules": ["ethylene"], "series": [{"series": "addition to dangling bonds, as the crystal changes (reaction: C₂H₄(g) → C₂H₄*; face: (110); cover of the other sites: H; site: two top atoms that face each other across a trough)", "what_changes": "the crystal", "here": "diamond, at two top atoms that face each other across a trough (bare C and bare C)"}, {"series": "addition to dangling bonds, as the reaction changes (crystal: diamond; face: (110); cover of the other sites: H; at two top atoms that face each other across a trough (bare C and bare C))", "what_changes": "the reaction", "here": "C₂H₄(g) → C₂H₄*"}], "method": {"slab": "The slab has 4 atomic layers, and was built at the bulk's r²SCAN+rVV10 lattice constants. Its lowest layer is held, as is the underside's ending of H. The top's reconstruction and cover were chosen, and weren't tested against others. For this record DFT relaxed all but the 48 held atoms of the slab's 142 (C₉₆H₄₆), in a periodic cell of 10.06 by 10.67 Å at 90° (1.07 nm²) that is 20 Å high.", "dft": "Plane-wave PAW DFT in our DFT code, with a cutoff of 510 eV (around which the plane waves fade out), a 2×2 mesh of k-points shifted from Γ by 0.5 and 0.5 of a step, Gaussian smearing of 0.02 eV and a dipole correction. Each gas is one molecule in a box, at the same cutoff. Structures were converged on r²SCAN+rVV10's own forces, to 0.03 eV/Å unless a doubt says otherwise, by our optimiser, in which a learned potential only chooses the next point. Each energy is then a single point with a search for lower electronic states, magnetic ones included. The values in HSE06-D3(BJ), rev-vdW-DF2, RPBE and ωB97M-V are such single points on r²SCAN+rVV10's structures, and not those methods' own minima or saddles. RPBE has no dispersion term, so can put a state that dispersion binds, as it does a large adsorbed molecule, far too high.", "search": "Paths were searched with the potential PET-MAD (PET-MAD-S 1.6, learned from r²SCAN without spin), with D3(BJ) added. From 1 choice of reacting atoms it relaxed 80 poses with the bonds half made, tried to climb from 1 of them to saddles, and drove the bonds from 10 other starts, and found 9 paths, repeats included. One of the lowest paths was then tried in DFT. Each saddle has a negative curvature in DFT, and was followed down on both sides. A lower path, or another reaction altogether, may exist. Any barrier between the gas and the path's start wasn't searched for in DFT.", "zero_point_terms": "They are harmonic, from the vibrations of 18 atoms at and around the reacting bonds, with all the others held. Each is for r²SCAN+rVV10's own states, and needn't suit a method whose value is between others."}, "known_errors": ["This sort of step missed our check against measurements. Against the measured activation energy of acetylene's sticking on Si(001), with zero-point terms added and the lowest of our mechanisms, r²SCAN+rVV10 was 0.50 eV too low (311% of its size). On the same structures the error was 0.48 eV (302%) in HSE06-D3(BJ), 0.41 eV (255%) in rev-vdW-DF2, 0.01 eV (6%) in RPBE. An apparent activation energy of sticking is only a rough measure of the saddle's energy from the gas.", "In 94 random steps of this kind, a second search with two to four times the tries found a path more than 0.1 eV lower, or one with no barrier, in 6, where barriers averaged 1.0 eV. Six slower ones hadn't ended, and neither search can find a mechanism that wasn't among its routes.", "On our structures, mostly of non-metals, VASP's single points repeated 133 of r²SCAN+rVV10's barriers to 0.008 eV on average (1% of their mean size), and 159 reaction energies to 0.012 eV (1%). A finer k-mesh moved such values by under 0.01 eV on average (under 1%), and by 0.17 eV at most.", "Energies are electronic ones, extrapolated to no smearing, with no zero-point, thermal or entropy terms and no spin–orbit coupling. They hold for this slab and coverage, and the slab's size wasn't varied for this case."], "reacting_bonds": {"site_and_mechanism": "one C atom bonds to each site", "bonds_to_form": ["C143–C11", "C144–C14"]}, "outcome": "One saddle was found on the path.", "values": [{"quantity": "barrier", "definition": "The energy of the saddle less that of the path's start.", "eV": {"r²SCAN+rVV10": 0.33, "HSE06-D3(BJ)": 0.41, "rev-vdW-DF2": 0.32, "RPBE": 0.78, "ωB97M-V": 0.48}, "agreement": "The slab's 4 methods with dispersion span 0.16 eV, or 48% of r²SCAN+rVV10's value.", "zero_point_term_to_add_eV": {"r²SCAN+rVV10": 0.03}}, {"quantity": "saddle's energy from the gas", "definition": "The energy of the saddle less that of the reactants apart. It's negative where the saddle lies below the gas's level.", "eV": {"r²SCAN+rVV10": 0.15, "HSE06-D3(BJ)": 0.21, "rev-vdW-DF2": 0.18, "RPBE": 0.98, "ωB97M-V": 0.26}, "agreement": "The slab's 4 methods with dispersion agree on the sign, and span 0.11 eV, or 73% of r²SCAN+rVV10's value. RPBE, without dispersion, has the same sign as r²SCAN+rVV10.", "zero_point_term_to_add_eV": {"r²SCAN+rVV10": 0.04}}, {"quantity": "reverse barrier", "definition": "The energy of the saddle less that of the path's end.", "eV": {"r²SCAN+rVV10": 3.7, "HSE06-D3(BJ)": 4.11, "rev-vdW-DF2": 3.8, "RPBE": 3.44, "ωB97M-V": 4.4}, "agreement": "The slab's 4 methods with dispersion span 0.70 eV, or 19% of r²SCAN+rVV10's value.", "zero_point_term_to_add_eV": {"r²SCAN+rVV10": -0.24}}, {"quantity": "largest rise", "definition": "Each method's own largest rise from one state to a later one, between the reactants and the products, among the states that it calculated. In r²SCAN+rVV10 it's from the path's start to the saddle.", "eV": {"r²SCAN+rVV10": 0.33, "HSE06-D3(BJ)": 0.41, "rev-vdW-DF2": 0.32, "RPBE": 0.98, "ωB97M-V": 0.48}, "agreement": "The slab's 4 methods with dispersion span 0.16 eV, or 48% of r²SCAN+rVV10's value.", "zero_point_term_to_add_eV": {"r²SCAN+rVV10": 0.03}}, {"quantity": "adsorption energy", "definition": "The energy of the path's start less that of the reactants apart. It's negative where the gas binds, before it reacts. Only places near the reacting sites were searched.", "eV": {"r²SCAN+rVV10": -0.18, "HSE06-D3(BJ)": -0.19, "rev-vdW-DF2": -0.14, "RPBE": 0.2, "ωB97M-V": -0.22}, "agreement": "The slab's 4 methods with dispersion agree on the sign, and span 0.08 eV, or 44% of r²SCAN+rVV10's value. RPBE, without dispersion, has the opposite sign to r²SCAN+rVV10.", "zero_point_term_to_add_eV": {"r²SCAN+rVV10": 0.0}}, {"quantity": "reaction energy", "definition": "The energy of the path's end less that of the reactants apart. It's negative where the step releases energy. The product is the minimum in which this path ends, and may not be the lowest.", "eV": {"r²SCAN+rVV10": -3.55, "HSE06-D3(BJ)": -3.9, "rev-vdW-DF2": -3.62, "RPBE": -2.46, "ωB97M-V": -4.14}, "agreement": "The slab's 4 methods with dispersion agree on the sign, and span 0.59 eV, or 17% of r²SCAN+rVV10's value. RPBE, without dispersion, has the same sign as r²SCAN+rVV10.", "zero_point_term_to_add_eV": {"r²SCAN+rVV10": 0.28}}], "rate_constants": {"about": "log₁₀ of rates in s⁻¹ over one saddle at one site, by harmonic transition-state theory. Each takes its method's energies, and r²SCAN+rVV10's quantum vibrations of the atoms that the zero-point terms cover, with those under 50 cm⁻¹ raised to that. The spread is that of the methods with dispersion. It isn't the whole error, since tunnelling, other paths, anharmonic motion and the other atoms' entropy are left out. None is given where a barrier is too low for the theory, or from a molecule that the method binds by under 3kT. They haven't been checked against measurements, and aren't rates of growth or etching.", "tables": [{"of": "From the gas over the saddle. It's for a free site and an ideal gas at 1 Torr, and holds while adsorbed molecules mostly desorb again. None is given where they would mostly fill the site.", "rates": [{"celsius": 700, "log10_per_second": {"r²SCAN+rVV10": 0.9, "HSE06-D3(BJ)": 0.6, "rev-vdW-DF2": 0.8, "RPBE": -3.3, "ωB97M-V": 0.4}, "spread_in_decades": 0.5}, {"celsius": 900, "log10_per_second": {"r²SCAN+rVV10": 1.2, "HSE06-D3(BJ)": 1.0, "rev-vdW-DF2": 1.1, "RPBE": -2.3, "ωB97M-V": 0.8}, "spread_in_decades": 0.4}, {"celsius": 1100, "log10_per_second": {"r²SCAN+rVV10": 1.5, "HSE06-D3(BJ)": 1.2, "rev-vdW-DF2": 1.4, "RPBE": -1.6, "ωB97M-V": 1.1}, "spread_in_decades": 0.4}]}, {"of": "Backwards from the path's end over the saddle.", "rates": [{"celsius": 700, "log10_per_second": {"r²SCAN+rVV10": -2.7, "HSE06-D3(BJ)": -4.8, "rev-vdW-DF2": -3.2, "RPBE": -1.4, "ωB97M-V": -6.3}, "spread_in_decades": 3.6}, {"celsius": 900, "log10_per_second": {"r²SCAN+rVV10": 0.5, "HSE06-D3(BJ)": -1.3, "rev-vdW-DF2": 0.1, "RPBE": 1.6, "ωB97M-V": -2.5}, "spread_in_decades": 3.0}, {"celsius": 1100, "log10_per_second": {"r²SCAN+rVV10": 2.8, "HSE06-D3(BJ)": 1.3, "rev-vdW-DF2": 2.4, "RPBE": 3.7, "ωB97M-V": 0.2}, "spread_in_decades": 2.6}]}]}, "notes": ["In the potential, 9 of the 9 paths that were found reached the product with no saddle."], "states": {"about": "All of these are r²SCAN+rVV10's, unless a key names another method. An atom's number is its place in the cell, and a bonded neighbour is any atom within about 1.3 times the sum of the covalent radii, which at a saddle can be a mere contact. Energies count from the surface before the step, with any arriving gas far away. An imaginary wavenumber is from DFT's curvature along a direction that the optimiser's model gave, so its size is a lower limit. Stiff vibrations are the harmonic ones above 1300 cm⁻¹, of the atoms around the reacting bonds alone. Atoms' moments are Hirshfeld's. A slab's gap and edges are those of the whole thin slab at its k-points, surface states and underside included, so they aren't the material's own. Those points omit Γ, so they can overstate even the slab's gap, and serve only to compare states. Where a molecule has no bound empty level, its LUMO is a state of its box. The dipole is the whole cell's, and is positive where its positive end is on top.", "in_order": [{"state": "the surface before the step", "is": "a minimum", "stiff_vibrations_per_cm": [1346, 1349, 1355, 1358, 3029, 3030, 3031, 3033], "bonded_neighbours_Å": {"C11": "C6 1.49, C35 1.49, C7 1.49", "C14": "C19 1.48, C38 1.49, C18 1.49"}, "bader_charges_e": {"C11": -0.08, "C14": -0.08}, "moments_muB": {"cell": 0.0, "C14": -0.55, "C11": 0.55}, "gap_eV": {"r²SCAN+rVV10": 2.44, "HSE06-D3(BJ)": 3.15}, "band_edges_from_the_vacuum_eV": {"r²SCAN+rVV10": {"highest_filled": -3.72, "lowest_empty": -1.28}, "HSE06-D3(BJ)": {"highest_filled": -4.14, "lowest_empty": -0.99}}, "dipole_e_Å": -0.15}, {"state": "the arriving gas", "is": "a molecule of C₂H₄", "stiff_vibrations_per_cm": [1384, 1472, 1683, 3119, 3139, 3196, 3226], "bonded_neighbours_Å": {"C143": "H145 1.08, H146 1.08, C144 1.32", "C144": "H148 1.08, H147 1.08, C143 1.32"}, "bader_charges_e": {"C143": -0.03, "C144": -0.03}, "homo_lumo_gap_eV": {"r²SCAN+rVV10": 6.24, "HSE06-D3(BJ)": 7.1}}, {"state": "the path's start", "is": "a minimum", "energy_eV": -0.18, "lengths_Å": {"C143–C11": 3.44, "C144–C14": 3.4}, "bonded_neighbours_Å": {"C11": "C6 1.48, C35 1.49, C7 1.49", "C14": "C19 1.48, C38 1.49, C18 1.49", "C143": "H145 1.08, H146 1.08, C144 1.32", "C144": "H147 1.08, H148 1.08, C143 1.32"}, "bader_charges_e": {"C11": -0.07, "C14": -0.07, "C143": -0.03, "C144": -0.03, "sum over the atoms from the gas": 0.0}, "moments_muB": {"cell": 0.0, "C14": -0.55, "C11": 0.55}, "gap_eV": {"r²SCAN+rVV10": 2.35, "HSE06-D3(BJ)": 3.08}, "dipole_e_Å": -0.2}, {"state": "the saddle", "is": "a saddle", "energy_eV": 0.15, "lengths_Å": {"C143–C11": 2.5, "C144–C14": 2.47}, "imaginary_wavenumber_per_cm": 317, "bonded_neighbours_Å": {"C11": "C7 1.49, C6 1.49, C35 1.50", "C14": "C18 1.49, C19 1.49, C38 1.50", "C143": "H146 1.08, H145 1.08, C144 1.37", "C144": "H147 1.08, H148 1.08, C143 1.37"}, "bader_charges_e": {"C11": -0.05, "C14": -0.05, "C143": -0.04, "C144": -0.04, "sum over the atoms from the gas": -0.06}, "moments_muB": {"cell": 0.0, "C11": 0.47, "C14": -0.46, "C143": -0.21, "C144": 0.2}, "gap_eV": {"r²SCAN+rVV10": 2.11, "HSE06-D3(BJ)": 2.69}, "dipole_e_Å": -0.24}, {"state": "the path's end", "is": "a minimum", "energy_eV": -3.55, "lengths_Å": {"C143–C11": 1.56, "C144–C14": 1.56}, "bonded_neighbours_Å": {"C11": "C6 1.53, C7 1.53, C143 1.56, C35 1.56", "C14": "C19 1.53, C18 1.53, C144 1.56, C38 1.56", "C143": "H145 1.09, H146 1.10, C144 1.55, C11 1.56", "C144": "H148 1.09, H147 1.10, C143 1.55, C14 1.56"}, "bader_charges_e": {"C11": 0.03, "C14": 0.03, "C143": 0.04, "C144": 0.04, "sum over the atoms from the gas": -0.06}, "gap_eV": {"r²SCAN+rVV10": 3.37, "HSE06-D3(BJ)": 3.85}, "dipole_e_Å": -0.03}]}, "structures": {"about": "Positions in Å of the reacting groups and the atoms that hold them, with the vacuum along +z. The slab is periodic in its plane, so two bonded atoms may be printed a cell apart. The minima and saddles are r²SCAN+rVV10's.", "the path's start": "C6 3.78 2.72 10.63; C7 6.28 2.71 10.63; C11 5.03 3.52 10.53; C14 3.78 6.26 10.53; C18 2.53 7.07 10.63; C19 5.02 7.07 10.63; C35 5.03 4.46 9.38; C38 3.77 5.33 9.38; C143 4.63 4.31 13.86; C144 3.95 5.44 13.82; H145 5.71 4.29 13.81; H146 4.13 3.35 13.92; H147 4.45 6.40 13.75; H148 2.87 5.46 13.86", "the saddle": "C6 3.78 2.70 10.62; C7 6.28 2.70 10.64; C11 5.03 3.50 10.56; C14 3.78 6.28 10.56; C18 2.52 7.08 10.64; C19 5.03 7.09 10.62; C35 5.03 4.45 9.40; C38 3.77 5.33 9.40; C143 4.74 4.32 12.90; C144 4.04 5.49 12.88; H145 5.81 4.31 13.04; H146 4.24 3.37 13.03; H147 4.54 6.44 13.02; H148 2.96 5.51 13.01", "the path's end": "C6 3.75 2.66 10.59; C7 6.27 2.69 10.64; C11 5.00 3.55 10.68; C14 3.81 6.24 10.68; C18 2.53 7.09 10.64; C19 5.05 7.12 10.59; C35 5.03 4.45 9.42; C38 3.78 5.33 9.42; C143 4.83 4.25 12.06; C144 3.98 5.54 12.06; H145 5.80 4.43 12.53; H146 4.35 3.51 12.72; H147 4.45 6.27 12.72; H148 3.01 5.35 12.52"}, "run_times": ["relaxations with the learned potential PET-MAD and D3(BJ) (142 atoms): 33 s on 8 vCPUs (Intel Xeon).", "r²SCAN+rVV10 relaxation in our DFT code, with the learned potential PET-MAD choosing the steps, 5 runs (142 atoms): 106 to 208 s each on 16 vCPUs (AMD EPYC, Intel Xeon).", "r²SCAN+rVV10 single point in our DFT code, with a search for lower electronic states, 8 runs (142 to 148 atoms): 83 to 255 s each on 16 vCPUs (AMD EPYC, AMD EPYC 9755, Intel Xeon 6975P-C).", "search for the step's paths with the learned potential PET-MAD and D3(BJ) (148 atoms): 2,935 s on 16 vCPUs (Intel Xeon).", "r²SCAN+rVV10 relaxation of a molecule in our DFT code, with the learned potential PET-MAD choosing the steps (6 atoms): 15 s on 8 vCPUs (AMD EPYC).", "r²SCAN+rVV10 single point of a molecule in our DFT code, with a search for lower electronic states (6 atoms): 28 s on 8 vCPUs (AMD EPYC).", "r²SCAN+rVV10 search for saddles and their ends in our DFT code, with the learned potential PET-MAD choosing the steps (148 atoms): 2,137 s on 16 vCPUs (Intel Xeon).", "rev-vdW-DF2 single point of a molecule in our DFT code, with a search for lower electronic states (6 atoms): 9 s on 8 vCPUs (AMD EPYC).", "RPBE single point of a molecule in our DFT code, with a search for lower electronic states (6 atoms): 5 s on 8 vCPUs (AMD EPYC).", "HSE06-D3(BJ) single point of a molecule in our DFT code, with a search for lower electronic states (6 atoms): 13 s on 8 vCPUs (AMD EPYC).", "ωB97M-V single point of a molecule in our DFT code, with a search for lower electronic states (6 atoms): 30 s on 8 vCPUs (AMD EPYC).", "rev-vdW-DF2 single point in our DFT code, with a search for lower electronic states (142 atoms): 96 s on 16 vCPUs (AMD EPYC).", "RPBE single point in our DFT code, with a search for lower electronic states (142 atoms): 59 s on 16 vCPUs (AMD EPYC).", "HSE06-D3(BJ) single point in our DFT code, with a search for lower electronic states (142 atoms): 17 s on one H100.", "ωB97M-V single point in our DFT code, with a search for lower electronic states (142 atoms): 30 s on one H100.", "rev-vdW-DF2 single points on 3 structures in our DFT code, with a search for lower electronic states (148 atoms): 334 s on 16 vCPUs (Intel Xeon 6975P-C).", "RPBE single points on 3 structures in our DFT code, with a search for lower electronic states (148 atoms): 304 s on 16 vCPUs (AMD EPYC 9755).", "HSE06-D3(BJ) single points on 3 structures in our DFT code, with a search for lower electronic states (148 atoms): 46 s on one H100.", "ωB97M-V single points on 3 structures in our DFT code, with a search for lower electronic states (148 atoms): 88 s on one H100.", "r²SCAN+rVV10 force constants by finite differences in our DFT code, 4 runs (142 to 148 atoms): 1,775 to 3,580 s each on 16 vCPUs (Intel Xeon, Intel Xeon 6975P-C).", "r²SCAN+rVV10 force constants by finite differences in our DFT code (6 atoms): 66 s on 8 vCPUs (AMD EPYC)."]}